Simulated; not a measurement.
{"formula": "YPd2Cu", "space_group": "I4/mmm", "property": "plasma frequency and Fermi velocity", "method": {"name": "r²SCAN", "program": "The DFT code and BoltzTraP2 26.3.1", "known_error": "In our tests on 28 metals, its plasma frequencies missed the measured ones by 13% in the median and were mostly too high, most of all in the magnets Fe and FeSn, at 1.7 and 2.6 times the measured."}, "notes": ["BoltzTraP2 interpolated the bands from 301 irreducible k-points. The sums over the Fermi surface are at 300 K, without spin–orbit coupling. The plasma frequency is Drude's, unscreened. All electrons are taken to have one mean free path λ, which isn't calculated. Correlations that make electrons heavier are left out."], "structure": {"cell": {"a": 4.175, "c": 7.756}, "sites": [["Y", "2a", 0, 0, 0], ["Pd", "4d", 0, 0.5, 0.25], ["Cu", "2b", 0, 0, 0.5]], "relaxed_in": "r²SCAN", "starting_structure": "a calculated one from the Alexandria database"}, "values": {"plasma_frequency_eV": 5.08, "rms_fermi_velocity_1e5_m_per_s": 7.77, "resistivity_times_mean_free_path_1e-16_ohm_m2": 15.0, "lowest_plasma_frequency_eV": 4.78, "highest_plasma_frequency_eV": 5.65, "resistivity_times_mean_free_path_along_best_axis_1e-16_ohm_m2": 11.7, "resistivity_times_mean_free_path_along_worst_axis_1e-16_ohm_m2": 17.4}, "ground_state": {"method": "r²SCAN", "program": "dft", "energy_above_hull_meV_per_atom": 84, "magnetic_order": "none"}, "notes_on_the_results": {"notes": ["The plasma frequency is 4.78 eV in the ab plane and 5.65 along c, with a root mean square of 5.08. On their own k-mesh, these sums have 0.28 states per eV and atom at the Fermi level.", "The resistivity times λ is 17.4 × 10⁻¹⁶ Ω m² in the ab plane and 11.7 along c, with a harmonic mean of 15.0."]}, "run_times": {"this_property": ["r²SCAN single point with band energies, 3 runs (4 atoms, 800 k-points): from 16 s (bands at 105 k-points) to 26 s (bands at 320 k-points) on 4 vCPUs (Intel Xeon), summing to 61 s.", "BoltzTraP2, band interpolation and Boltzmann transport, 2 runs (4 atoms, 2 bands): 6 s (105 irreducible k-points) and 7 s (301 irreducible k-points) on 4 vCPUs (AMD EPYC).", "Together these used 4.9 vCPU-minutes."]}}